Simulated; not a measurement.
{"formula": "WS2", "space_group": "P-6m2", "property": "band gap under pressure", "method": {"name": "r²SCAN+rVV10, from cells of slightly less and more volume with the shape and atoms relaxed, at 0 K", "program": "dft", "known_error": "In our tests of r²SCAN on nine mostly stiff crystals without moments, the gap's dE/d ln V was on average 1.0 eV from the measured one and its dE/dP 7 meV per GPa, though a soft crystal's error per GPa can be many times that."}, "notes": ["Its molecules, chains or layers are only weakly bound to one another, so the modulus, and any slope per GPa, is rough.", "The slopes leave out spin–orbit coupling, which can change them.", "The remaining notes are on the crystal's structure and ground state.", "The gap in r²SCAN+rVV10 is typically 20 to 30% too narrow, by our tests.", "With spin–orbit coupling a gap in r²SCAN+rVV10 is usually too narrow, so it needn't be nearer the real one than the gap without."], "caution": "Some of these results are doubtful; see the notes after them.", "structure": {"cell": {"a": 3.168, "c": 6.833}, "sites": [["W", "1a", 0, 0, 0], ["S", "2h", "1/3", "2/3", 0.2288]], "relaxed_in": "r²SCAN+rVV10", "starting_structure": "a calculated one from the Alexandria database"}, "values": {"gap_slope_with_pressure_meV_per_GPa": null, "gap_slope_with_log_volume_eV": null, "least_direct_gap_slope_with_log_volume_eV": -0.76, "hydrostatic_bulk_modulus_GPa": 30.1}, "measured": ["Measured on WS2 (P63/mmc): bulk modulus 61 GPa."], "ground_state": {"method": "r²SCAN+rVV10", "program": "dft", "energy_above_hull_meV_per_atom": 24, "band_gap_eV": 1.49, "band_gap_with_spin_orbit_eV": 1.35, "magnetic_order": "none"}, "notes_on_the_results": {"notes": ["With 2% less and more volume (steps of 0.02 in ln V), and the shape and atoms relaxed, the pressure changes by +0.70 and −0.50 GPa, which is a bulk modulus of 30.1 GPa. Each 1% of volume changes a by 0.08% and c by 0.83%.", "The r²SCAN+rVV10 gap changes by −81 meV when squeezed and by +72 meV when stretched. Those make no single slope. The squeezed side alone gives a dE/d ln V of 4.05 eV and the stretched side 3.59, and neither counts as a result.", "The least direct gap changes by +14 meV when squeezed and by −16 meV when stretched, so its dE/d ln V is −0.76 eV and its dE/dP is 25.4 meV per GPa.", "In this method a strain lowers the structure's energy, so it is mechanically unstable, and these results are for it with its symmetry kept.", "A slope of under 1 eV in the volume is within the method's error, so even its sign is unsure.", "The remaining notes are on the crystal's structure and ground state.", "The crystal lies 24 meV per atom above another structure of this formula, a measured one (COD 9012191) in space group P6_3/mmc."]}, "run_times": {"this_property": ["r²SCAN+rVV10 relaxation in a fixed cell, 5 runs (3 atoms, 864 k-points): from 7 s (1 step) to 13 s (3 steps) on 4 vCPUs (AMD EPYC), summing to 50 s.", "r²SCAN+rVV10 single point with band energies, 3 runs (3 atoms, 196 k-points, bands at 58 k-points): 7 to 8 s each on 4 vCPUs (AMD EPYC), summing to 22 s.", "Together these used 4.8 vCPU-minutes."]}}